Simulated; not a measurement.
{"film": "amorphous InGaZnO₄ of low density (5.24 g/cm³)", "defect": "one added O", "series": "Added O atoms in amorphous InGaZnO₄ of low density (5.24 g/cm³), from site to site", "method": "Plane-wave PAW DFT in our DFT code, at the one k-point (¼, ¼, ¼) and at the film's own fixed lattice. r²SCAN found the structures, with the middle of a smooth cutoff at 330 eV in the searches and then at 540 eV. HSE06, DD-PBE0 and HISS are single points at those structures, at 510 eV. DD-PBE0 has 1/ε∞ = 0.307 of exact exchange, by the film's calculated ε∞, and HISS is a double range-separated hybrid. An even number of electrons was relaxed without spin, and then tested for a lower magnetic state in r²SCAN, but in the hybrids only at a peroxide's saddles with a narrow gap. \"HSE06, relaxed\" is no single point, but has each structure converged again in HSE06. At each charge DFT relaxed starting structures about the site. Where a first round of those gave a form of the wanted sort, with an even number of electrons, a learned potential proposed more. The lowest form of that sort was taken, which needn't be the lowest in the cell. Where hops were searched, it then settled, step by step, into any lower minimum that it reaches with its charge kept, either over less than 0.2 eV or, if that minimum is no hop away, by a way no higher than its lowest hop. The film wasn't annealed about it. At −2 the added O is an oxide ion like the rest, and is taken to be the one that is left over when all O are matched to the perfect film's sites by the least movement. At 0 two O are bonded, as a peroxide. The first starts lay within about 3.5 Å of the chosen O, and were followed wherever they relaxed to. The charge −1, which has one hole within 4.2 Å of the added O, was searched from their forms. A single hole counts as trapped if two atoms have at least 0.45 of its spin in r²SCAN, by Hirshfeld's moments. r²SCAN tends to spread a hole, and to distort the film too little about it. It may find none where a hybrid would, and the hybrids' single points may bind one too weakly. That, or a missed form, would make the correlation energy U too low. So a hole was also relaxed in HSE06 directly, with the metals pushed back from one O near the defect, and the spin set there. It began from r²SCAN's lowest minimum, or from the form with no hole, and r²SCAN's starts may include its result. In \"HSE06, relaxed\", levels and comparisons between sites take the lower of the two forms, unless that hole went over 4.2 Å away. Where it's over 0.1 eV the lower, those comparisons leave out the other methods' values that involve this charge, as a film's means always do. They leave out those values in every method where HSE06's hole didn't stay at the defect, and r²SCAN's lies over 0.2 eV above one that spread or went elsewhere. A formation energy has the Fermi level at the same method's conduction edge, counts O from ½O₂ at rest, and has Kumagai and Oba's correction for a charge's images. A level (q/q′) is the Fermi level at which those charges' lowest forms tie. Unless they say otherwise, levels are counted from the same method's conduction edge in the perfect cell, with its atoms at rest, so a positive one is in the band. The valence edge is that cell's highest filled level, and a level under it means that the holes would rather be in the band. Two charges' forms may lie at different places, and what is calculated from both then includes the energy of that move. The edges are from a 2×2×2 mesh through Γ. Electrons that spread over more than a quarter of the atoms are the band's, and give no value. Atoms' charges and spins, lengths and harmonic wavenumbers are r²SCAN's, the last with all but the defect's own atoms held. A free energy adds the ideal gases, those atoms' modes and an O₂'s spin states, less the chosen O's three modes for each O of the film that those atoms include or replace, and no other change in the film's vibrations or edges. To see whether the glass itself had relaxed, each of r²SCAN's forms was undone and relaxed, which can miss a gain. A form one hop away wasn't, and may include one. It's the end of a hop that was recorded, and others may end lower. In, Ga and Zn count as bonded to O, F or N within 2.65, 2.35 and 2.5 Å, and to Cl within 0.35 more. Two anions are bonded within 2.1 Å, or 2.3 with Cl. A metal's count of O leaves out an added O₂. Its bond to O is broken or made if it passes that length by 0.15 Å on both sides. Coordinates are in Å from the middle of the defect's anions, or from the O that has most of a lone hole, as are a form's distances to the chosen site and to other forms. The film's change leaves out any atom that is added or taken out, with its bonds.", "film's_making": "The film is modelled by 8 cubic, periodic and stoichiometric cells of 168 atoms, with no surface and no hydrogen of their own. A learned potential cooled each from a melt, at 10 K/ps from 1,900 to 700 K, in a swollen box that it then released, which left it less dense, with wider voids. r²SCAN relaxed the cells to zero pressure, though a cube keeps a shear stress of about 1 GPa, and aged them: it put a vacancy (neutral, and +2) or a proton at each O, or a hydride beside each metal atom, relaxed, undid that and relaxed again, and kept any form that was over 0.04 eV lower with no O–O or metal–metal bond. A wider search can still find lower ones. A sputtered or ALD film isn't made so, and its structure may differ.", "known_errors": "At 30 sites of ten such defects in three compositions, r²SCAN's search was repeated with up to twice the starts and other random shakes. Of their 55 forms, 51 kept their energy within 0.05 eV. The other four differed by 0.3 to 0.5 eV (20 to 35% of r²SCAN's mean gap), two each way, so a search can miss a lower form. In cells four times as large, relaxed again in r²SCAN at the lower cutoff and with no new search, 55 formation energies moved by 0.13 eV, and 39 levels by 0.12 (root mean squares; both about 9% of that gap). Those of charged added O, of two holes and of two trapped electrons moved by up to 0.5. At the same structures, 16 r²SCAN levels differed in VASP by 0.04 eV, and 47 formation energies by 0.08 (root mean squares; 3 and 6% of that gap). From each method's conduction edge, 27 two-electron levels of added O, and of N, F or Cl in an O's place, lay on average 0.60 eV higher in r²SCAN than in the RPA with G₀W₀'s edge, and 0.42 higher in HSE06 (20 and 14% of G₀W₀'s gap). DD-PBE0's and HISS's differed from the RPA's by 2 and 4% of it (root mean squares).", "lab_check": "No energy or level of this defect in an amorphous film was compared with a measurement, so those and their trends with composition are unchecked. We found no sound measured energy of a peroxide of In, Ga or Zn. In crystals, the enthalpies of making Li₂O₂, SrO₂ and BaO₂ from their metals' oxides and O₂ were compared with measured ones, at 298 K and with r²SCAN's harmonic modes. HSE06's were too high by 0.29 eV for each added O (a root mean square; 49% of their size), which misses our bar of 0.2 eV, DD-PBE0's by 49%, HISS's by 41% and r²SCAN's by 27%. HSE06's changes between metals were off by 17% of the measured changes, within our bar of 50%. HSE06's gap of amorphous InGaZnO₄ is 21% under measured ones, and DD-PBE0's and HISS's are 8 to 9% over.", "cell": {"atoms": "In24 Ga24 Zn24 O96", "side_Å": 13.34, "film's_density_g/cm³": 5.24}, "site": "cell 8, site 117, an O that was chosen at random, apart from its cell's others", "cell's_gap_eV": {"r²SCAN": 1.46, "HSE06": 2.59, "DD-PBE0": 3.84, "HISS": 3.47, "HSE06, relaxed": 2.65}, "calculated_static_permittivity_in_the_correction": 10.0, "charges": [{"charge": "0", "starting_structures": "42", "it_is": "a peroxide ion", "bonds": ["O–O at 1.520 Å"], "its_anions": [{"atom": "O", "its_metals_(and_how_many_O_each_has)": "In at 2.15 Å (5 O), In at 2.43 Å (6 O)", "Bader_charge_e": -0.71}, {"atom": "O", "its_metals_(and_how_many_O_each_has)": "In at 2.15 Å (6 O), In at 2.23 Å (6 O)", "Bader_charge_e": -0.72}], "from_the_chosen_site_Å": 3.05, "film's_change": {"furthest_move": "O by 0.69 Å", "move_over_0.5_Å": "1 O", "bonds_broken": "1 In–O"}, "atoms_within_3.5_Å_xyz": "O -0.09 0.13 -0.74; O 0.09 -0.13 0.74; In -1.71 -1.37 0.27; In 1.45 -1.78 0.55; In 0.75 2.10 -0.93; O -2.76 0.34 0.35; O -0.24 -2.89 -0.10; Zn -1.89 1.95 1.05; O 2.60 -0.71 -1.16; O -0.66 3.05 0.19; O 2.45 1.99 0.33; Ga 1.78 -0.37 -2.78; O 1.02 1.33 -2.94", "its_own_atoms'_wavenumbers_cm⁻¹": [842, 408, 391, 338, 268, 162], "formation_energy_eV": {"r²SCAN": 0.68, "HSE06": 0.85, "DD-PBE0": 0.83, "HISS": 0.79, "HSE06, relaxed": 0.85}, "to_add_for_a_free_energy_eV": {"against": "0.2 bar of O₂"}}, {"charge": "−1", "starting_structures": "8", "its_anions": [{"atom": "O", "its_metals_(and_how_many_O_each_has)": "Zn at 1.95 Å (4 O), Zn at 1.95 Å (4 O), In at 2.11 Å (5 O)", "Bader_charge_e": -1.26}], "atoms_with_at_least_0.1_of_the_hole's_spin": [{"atom": "O", "its_metals_(and_how_many_O_each_has)": "Zn at 1.95 Å (4 O), Zn at 1.97 Å (4 O), Zn at 2.05 Å (4 O)", "Bader_charge_e": -0.89, "spin": 0.64, "is_the_defect's_own_atom": false}, {"atom": "O", "its_metals_(and_how_many_O_each_has)": "Ga at 1.87 Å (4 O), Zn at 2.03 Å (4 O), Zn at 2.14 Å (4 O), Ga at 2.21 Å (5 O)", "Bader_charge_e": -1.18, "spin": 0.23, "from_the_first_Å": 2.49, "is_the_defect's_own_atom": false}], "from_the_chosen_site_Å": 3.65, "film's_change": {"furthest_move": "O by 1.18 Å", "move_over_0.5_Å": "8 O, 3 In and 2 Zn", "bonds_broken": "4 In–O", "bonds_made": "3 In–O and 2 Ga–O"}, "atoms_within_3.5_Å_xyz": "O 0.00 0.00 0.00; Zn -1.17 1.22 -0.97; Zn 0.03 -0.70 1.82; In 1.06 -1.31 -1.27; O -1.95 -2.15 0.16; O 1.09 -2.84 0.18; O -2.16 -0.08 -2.23; O 1.89 -0.28 2.51; O 1.31 -0.11 -2.95; Ga -0.57 -3.21 0.91; O -0.44 2.75 -2.04", "formation_energy_eV": {"r²SCAN": -0.12, "HSE06": 0.19, "DD-PBE0": -0.24, "HISS": 0.0, "HSE06, relaxed": 0.15}, "of_which_the_images'_correction_in_r²SCAN_eV": 0.11, "the_hole_as_it_relaxed_in_HSE06_directly,_with_that_method's_lengths_and_spins": {"its_anions": [{"atom": "O", "its_metals_(and_how_many_O_each_has)": "Zn at 1.95 Å (4 O), Zn at 1.96 Å (4 O), In at 2.09 Å (5 O)"}], "atoms_with_at_least_0.1_of_the_hole's_spin": [{"atom": "O", "its_metals_(and_how_many_O_each_has)": "Zn at 1.98 Å (4 O), Zn at 2.00 Å (4 O), Zn at 2.10 Å (4 O)", "spin": 0.76, "is_the_defect's_own_atom": false}, {"atom": "O", "its_metals_(and_how_many_O_each_has)": "Ga at 1.86 Å (4 O), Zn at 2.02 Å (4 O), Zn at 2.11 Å (4 O), Ga at 2.24 Å (5 O)", "spin": 0.19, "from_the_first_Å": 2.46, "is_the_defect's_own_atom": false}], "from_the_chosen_site_Å": 3.67, "from_the_other_charges'_forms_Å": {"0": 2.3, "−2": 0.1}, "film's_change": {"furthest_move": "O by 1.18 Å", "move_over_0.5_Å": "8 O, 2 Zn and 3 In", "bonds_broken": "4 In–O", "bonds_made": "3 In–O and 2 Ga–O"}, "formation_energy_eV": {"HSE06, relaxed": 0.15}}}, {"charge": "−2", "starting_structures": "48", "it_is": "an oxide ion", "its_anions": [{"atom": "O", "its_metals_(and_how_many_O_each_has)": "Zn at 1.96 Å (4 O), Zn at 2.00 Å (4 O), In at 2.10 Å (5 O)", "Bader_charge_e": -1.27}], "from_the_chosen_site_Å": 3.65, "film's_change": {"furthest_move": "O by 1.31 Å", "move_over_0.5_Å": "6 O, 2 Zn and 3 In", "bonds_broken": "5 In–O", "bonds_made": "3 In–O and 2 Ga–O"}, "atoms_within_3.5_Å_xyz": "O 0.00 0.00 0.00; Zn 0.11 -0.71 1.82; Zn -1.16 1.40 -0.82; In 1.20 -1.21 -1.24; O -1.94 -2.28 0.01; O 1.17 -2.83 0.14; O -2.07 0.19 -2.28; O 1.98 -0.28 2.50; In -1.96 -1.79 -1.98; O 1.55 -0.05 -2.95; Ga -0.50 -3.22 0.82; O -0.06 -2.59 -2.25; O -0.31 2.78 -2.03", "its_own_atoms'_wavenumbers_cm⁻¹": [494, 478, 229], "formation_energy_eV": {"r²SCAN": -1.24, "HSE06": -1.37, "DD-PBE0": -2.32, "HISS": -1.97, "HSE06, relaxed": -1.45}, "of_which_the_images'_correction_in_r²SCAN_eV": 0.44, "to_add_for_a_free_energy_eV": {"against": "0.2 bar of O₂"}}], "between_the_charges'_forms_in_r²SCAN_Å": {"0 and −1": 2.3, "0 and −2": 2.3, "−1 and −2": 0.1}, "levels_from_the_conduction_edge_eV": {"(0/−2)": {"r²SCAN": -0.96, "HSE06": -1.11, "DD-PBE0": -1.58, "HISS": -1.38, "HSE06, relaxed": -1.15}, "(0/−1)": {"r²SCAN": -0.8, "HSE06": -0.66, "DD-PBE0": -1.07, "HISS": -0.8, "HSE06, relaxed": -0.71}, "(−1/−2)": {"r²SCAN": -1.12, "HSE06": -1.56, "DD-PBE0": -2.08, "HISS": -1.97, "HSE06, relaxed": -1.6}}, "those_levels_over_the_valence_edge_eV": {"(0/−2)": {"r²SCAN": 0.5, "HSE06": 1.48, "DD-PBE0": 2.26, "HISS": 2.09, "HSE06, relaxed": 1.5}, "(0/−1)": {"r²SCAN": 0.66, "HSE06": 1.93, "DD-PBE0": 2.77, "HISS": 2.68, "HSE06, relaxed": 1.94}, "(−1/−2)": {"r²SCAN": 0.34, "HSE06": 1.03, "DD-PBE0": 1.76, "HISS": 1.5, "HSE06, relaxed": 1.05}}, "correlation_energy_U,_the_second_electron's_level_less_the_first's_eV": {"r²SCAN": -0.32, "HSE06": -0.9, "DD-PBE0": -1.01, "HISS": -1.18, "HSE06, relaxed": -0.89}, "stablest_of_these_charges_at_the_conduction_edge,_before_any_hop": {"r²SCAN": "−2", "HSE06": "−2", "DD-PBE0": "−2", "HISS": "−2", "HSE06, relaxed": "−2"}, "those_methods_agree_on_it": true, "notes": ["At charge −1, the film doesn't go back once the defect is undone, but in r²SCAN stays 0.41 eV over where it began.", "At charge −2, the film doesn't go back once the defect is undone, but in r²SCAN stays 0.41 eV over where it began."], "note_on_the_runs": "A run of rough relaxations has up to four, with the time of all and the steps of the longest.", "run_times": ["rough r²SCAN relaxations of a search, in our DFT code, 38 runs (168 to 169 atoms): 116 to 2,290 s each on 4 vCPUs (AMD EPYC, Intel Xeon).", "relaxations with a learned potential, and not DFT, 2 runs (169 atoms): 6 to 7 s each on one shared H100.", "r²SCAN relaxation and single point, in our DFT code, 6 runs (168 to 169 atoms): 256 to 744 s each on 8 vCPUs (AMD EPYC, Intel Xeon).", "single points in HSE06, DD-PBE0, HISS, with the search for lower states, in our DFT code, 3 runs (169 atoms): 49 to 136 s each on one H100.", "HSE06 relaxation and single point, in our DFT code, 4 runs (169 atoms): 28 to 63 s each on one H100.", "r²SCAN force constants by finite differences, in our DFT code, 3 runs (168 to 169 atoms): 235 to 1,130 s each on 8 vCPUs (AMD EPYC, Intel Xeon).", "the molecule O₂ in each method, in our DFT code (2 atoms): 46 s on one H200.", "rough r²SCAN relaxations of a search, in our DFT code (168 atoms): 48 s on 8 vCPUs (AMD EPYC).", "single points in HSE06, DD-PBE0, HISS, with the search for lower states, in our DFT code (168 atoms): 45 s on one H200.", "HSE06 relaxation and single point, in our DFT code (168 atoms): 22 s on one H200.", "single points in r²SCAN, HSE06, DD-PBE0, HISS, with the search for lower states, in our DFT code (168 atoms): 135 s on one H200.", "single points in HSE06, with the search for lower states, in our DFT code (168 atoms): 37 s on one H200."]}